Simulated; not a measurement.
{"molecule": "VCl4", "what": "How vanadium tetrachloride ionises, takes up an electron and breaks into ions, in the gas", "formula": "Cl4V", "about": "Each species is calculated as one molecule in vacuum, in its lowest form found. Molecules are chosen to fill series, and some have never been made.", "series": ["The ions of MCl4, in the gas", "The ions of VCl3X, in the gas", "The ions of VX4, in the gas", "The ions of VEt₄₋ₙClₙ, in the gas", "The ions of V(vinyl)₄₋ₙClₙ, in the gas", "The ions of VClₙ, in the gas", "The ions of VCl₄₋ₙIₙ, in the gas", "The ions of VCl₄₋ₙ(NCO)ₙ, in the gas", "The ions of VCl₄₋ₙ(NHMe)ₙ, in the gas", "The ions of VCl₄₋ₙ(NMe2)ₙ, in the gas", "The ions of VCl₄₋ₙ(NEtMe)ₙ, in the gas", "The ions of VCl₄₋ₙ(SH)ₙ, in the gas", "The ions of VCl₄₋ₙ(SMe)ₙ, in the gas", "Ions by the loss of Cl from MCl4, in the gas", "Ions by the loss of Cl from VCl3X, in the gas", "Ions by the loss of X from VCl3X, in the gas", "Ions by the loss of X from VX4, in the gas", "Ions by the loss of Cl from VClₙ, in the gas"], "method": {"program": "PySCF 2.15.1, with density fitting. Our own code converges most of its orbitals, by direct minimisation, moves the atoms, and does some of its sums in a faster order.", "structures": "Relaxed in ωB97X-D3(BJ) and def2-TZVP (def2-SVP on C and H past 12 atoms), with core potentials beyond Kr, and with diffuse s and p functions for an anion. Differences of its forces gave the harmonic vibrations. Hirshfeld's charges and spins rest on spherical, spin-restricted Hartree–Fock atoms in their ground configurations, with fractional fillings.", "search": "A neutral's shapes, conformers and spins were searched with the learned potential OrbMol-v2, and then with DFT. Each ion was relaxed in its likely spins, first in def2-SVP, from the neutral's structure, from forms that the potential proposed and, with up to 8 atoms, from stretched and bent ones. It's the lowest form that any start reached, even if its bonds changed. Other isomers weren't searched for, and may lie lower.", "energies": "Differences of single points on those structures, with all electrons and scalar relativity (X2C), in x2c-TZVPPall with diffuse s, p and d functions (on H, x2c-TZVPall with a diffuse s). Each electronic state is the lowest found in ωB97X-D3(BJ), and the other methods start from it. Open shells are unrestricted, and so is a singlet where that was found to lower it. The main method is ωB97M-V, whose VV10 term is added after convergence, and B2GP-PLYP is a double hybrid. Each species has the spin that is lowest in ωB97M-V, unless all three other functionals put another lower. PBE0, and r²SCAN more so, tend to spread a hole or an extra electron too widely, which makes such ions too stable. An anion counts only if it holds its electron, in ωB97M-V and at its own structure, since the energy of one that doesn't depends on the basis.", "CCSD(T)": "On BHandHLYP's determinant of the same state, in x2c-QZVPPall with diffuse s to f functions (on H, x2c-TZVPPall with diffuse s and p). The empty orbitals are cut to the natural ones with fillings over about 10⁻⁴, and MP2 adds the rest. The valence is correlated, with the outer core of groups 1 to 12 and the filled d shell of groups 13 and 14. It isn't extrapolated to a complete basis.", "shared_terms": "Every method's value includes the same spin–orbit shift, from two-component X2C with Boettger's screening, in a split-valence basis, with 30% exact and 70% non-collinear Slater exchange, whose spin part is scaled where a transition metal's spin would otherwise change. In tests that scaling itself lowered a state by up to 0.14 eV (2% of an ionisation energy), and which states had it isn't recorded. The shift can also miss much of a degenerate level's lowering, which matters most in small radicals of heavy metals. Adiabatic values and thresholds are for 0 K, with the same unscaled zero-point energies. Vertical ones have none. An affinity is positive where the anion lies below the neutral.", "neutrals_whose_search_was_refined_in_PBE0-D3(BJ)_in_dft": ["VCl4", "VCl3"]}, "checks_against_measurements": ["On 24 measured vertical ionisation energies of transition metals' compounds (d⁰ and d¹⁰ halides and oxides, metallocenes and two carbonyls), ωB97M-V is off by a mean of 0.22 eV (2.3%), which passes the limit of 5% that was set beforehand, as do its trends. It had no case like this one, so this counts as unchecked.", "On 23 measured adiabatic ionisation energies of transition metals' compounds (small oxides, carbonyls, Cp compounds and three monofluorides), ωB97M-V is off by a mean of 0.22 eV (2.9%), which passes the limit of 5% that was set beforehand, as do its trends. It had no case like this one, so this counts as unchecked.", "On 36 measured adiabatic electron affinities of transition metals' compounds (mostly oxides and carbonyls, with only two halides), ωB97M-V is off by a mean of 0.20 eV (9.8%), which passes the limit of 12% that was set beforehand, as do its trends. It had no case like this one, so this counts as unchecked.", "On 14 measured vertical detachment energies (two thirds of them of metal halides' closed-shell anions), ωB97M-V is off by a mean of 0.13 eV (2.7%), but that is too few to judge. It gave no value for 1 more. Its mean signed error is -2.0%, and its largest is 0.22 eV. Its differences between related molecules are 17% off, and 5 of the 5 that are clearly not zero have the right sign. The other methods' mean errors are PBE0-D3(BJ) 11.1% on 14, r²SCAN-D4 15.0% on 14, B2GP-PLYP-D3(BJ) 5.4% on 14, CCSD(T) 1.2% on 14.", "On 16 measured thresholds of dissociative ionisation (of halomethanes, three hydrides and three carbonyls), ωB97M-V is off by a mean of 0.25 eV (2.1%), which passes the limit of 3% that was set beforehand, as do its trends. It had no case like this one, so this counts as unchecked.", "Vertical affinities and the other thresholds have no check of their own."], "check_of_the_search": "120 of these molecules, of up to 25 atoms, were drawn at random and calculated again from other starts, with twice the search. Of 63 main-group ones, 59 kept their ionisation energies and adiabatic affinity within 0.05 eV (about 0.5% of an ionisation energy), and in 1 a value changed by over 0.2 eV or only one search found the ion. Of 57 with a transition metal, 54 kept their ionisation energies and adiabatic affinity within 0.05 eV (about 0.5% of an ionisation energy), and in none a value changed by over 0.2 eV or only one search found the ion.", "check_in_a_second_code": "Psi4 1.11 repeated ωB97M-V's single points for 56 small molecules drawn at random, from its own first guess and with no search for the electronic state. Of 99 adiabatic ionisation energies and affinities, 88 agree within 0.02 eV (about 0.2% of an ionisation energy, or 1% of an affinity), and 9 differ by over 0.1 eV. In 8 of those Psi4's total energies are the higher, as they would be if it stopped in a higher state. The median difference is 0.3 meV. ", "doubts": ["Some of these results are doubtful; see the notes after them."], "ionisation": {"vertical_ionisation_energy": {"eV": {"ωB97M-V": 9.72, "PBE0-D3(BJ)": 9.44, "r²SCAN-D4": 8.86, "B2GP-PLYP-D3(BJ)": 8.36, "CCSD(T)": 8.97}, "agreement": "They agree on its sign, and span 1.36 eV (14% of ωB97M-V's).", "of_which_eV": {"spin–orbit": 0.0}}, "adiabatic_ionisation_energy": {"eV": {"ωB97M-V": 9.51, "PBE0-D3(BJ)": 9.27, "r²SCAN-D4": 8.8, "B2GP-PLYP-D3(BJ)": 8.42, "CCSD(T)": 8.9}, "agreement": "They agree on its sign, and span 1.09 eV (11% of ωB97M-V's).", "of_which_eV": {"zero-point": 0.03, "spin–orbit": 0.0}}, "the_ion's_relaxation_from_the_neutral's_structure_in_ωB97M-V_eV": -0.24, "the_orbital_that_is_emptied_in_ωB97M-V": {"percent_on": {"V 3d": 68, "Cl 3p": 29}, "rms_radius_Å": 1.4, "without_that_electron_it_is_a": "singlet"}}, "attachment": {"vertical_electron_affinity": {"eV": {"ωB97M-V": 3.73, "PBE0-D3(BJ)": 3.5, "r²SCAN-D4": 3.09, "B2GP-PLYP-D3(BJ)": 3.22, "CCSD(T)": 3.41}, "agreement": "They agree on its sign, and span 0.64 eV (17% of ωB97M-V's).", "of_which_eV": {"spin–orbit": 0.0}}, "adiabatic_electron_affinity": {"eV": {"ωB97M-V": 4.28, "PBE0-D3(BJ)": 3.98, "r²SCAN-D4": 3.58, "B2GP-PLYP-D3(BJ)": 3.73, "CCSD(T)": 3.87}, "agreement": "They agree on its sign, and span 0.70 eV (16% of ωB97M-V's).", "of_which_eV": {"zero-point": 0.03, "spin–orbit": 0.0}}, "anion's_vertical_detachment_energy": {"eV": {"ωB97M-V": 4.71, "PBE0-D3(BJ)": 4.39, "r²SCAN-D4": 3.89, "B2GP-PLYP-D3(BJ)": 4.06, "CCSD(T)": 4.27}, "agreement": "They agree on its sign, and span 0.82 eV (17% of ωB97M-V's).", "of_which_eV": {"spin–orbit": 0.0}}, "the_ion's_relaxation_from_the_neutral's_structure_in_ωB97M-V_eV": -0.52, "the_extra_electron's_orbital_in_the_relaxed_anion_in_ωB97M-V": {"percent_on": {"V 3d": 72, "Cl 3p": 25}, "rms_radius_Å": 1.4, "without_that_electron_it_is_a": "doublet"}}, "breaking": {"a_threshold_is": "The least energy that an electron has to bring, for two parts at rest in their lowest forms. An ion can appear later than that, since no barrier or rate of breaking is calculated, and attachment happens only at the molecule's resonances, which aren't calculated either. A negative threshold means that the step gives out energy. To break a bond into neutrals or an ion pair, an electron usually has to excite the molecule first, which can take several eV more than the energy given. Only the breaks that are listed were calculated, and another, such as one within a ligand or the loss of H2 or HX, may need less.", "breaks": [{"parts": [{"species": "VCl3", "name": "vanadium trichloride", "spins": {"VCl3": "triplet"}, "notes": ["Its ions weren't calculated here."]}, {"species": "Cl", "name": "chlorine atom", "spins": {"Cl": "doublet", "Cl⁺": "triplet", "Cl⁻": "singlet"}, "in_ωB97M-V_eV": {"adiabatic ionisation energy": 12.99, "adiabatic electron affinity": 3.59}}], "thresholds": [{"bond dissociation energy at 0 K": "VCl4 → VCl3 + Cl", "eV": {"ωB97M-V": 2.83, "PBE0-D3(BJ)": 3.02, "r²SCAN-D4": 3.47, "B2GP-PLYP-D3(BJ)": 3.34, "CCSD(T)": 3.19}, "agreement": "They agree on its sign, and span 0.64 eV (23% of ωB97M-V's).", "of_which_eV": {"zero-point": -0.05, "spin–orbit": -0.04}}, {"dissociative ionisation": "e⁻ + VCl4 → VCl3 + Cl⁺ + 2 e⁻", "eV": {"ωB97M-V": 15.82, "PBE0-D3(BJ)": 16.0, "r²SCAN-D4": 16.49, "B2GP-PLYP-D3(BJ)": 16.22, "CCSD(T)": 16.1}, "agreement": "They agree on its sign, and span 0.67 eV (4% of ωB97M-V's).", "of_which_eV": {"zero-point": -0.05, "spin–orbit": -0.01}, "dissociation_energy_of_VCl4⁺_into_these_in_ωB97M-V_eV": 6.31}, {"dissociative attachment": "e⁻ + VCl4 → VCl3 + Cl⁻", "eV": {"ωB97M-V": -0.75, "PBE0-D3(BJ)": -0.5, "r²SCAN-D4": -0.1, "B2GP-PLYP-D3(BJ)": -0.17, "CCSD(T)": -0.33}, "agreement": "They agree on its sign, and span 0.65 eV (87% of ωB97M-V's).", "of_which_eV": {"zero-point": -0.05, "spin–orbit": 0.0}, "dissociation_energy_of_VCl4⁻_into_these_in_ωB97M-V_eV": 3.53}]}], "notes": ["Some or all of the channels that give an ion of VCl3 are missing here, and they may need much less than those given."]}, "structures": [{"species": "VCl4", "spin": "doublet", "⟨S²⟩_in_ωB97M-V": 0.76, "in_ωB97X-D3(BJ)": {"parts": [{"part": "V", "count": 1, "Hirshfeld_charge_e": 0.34, "Hirshfeld_spin": 0.93}, {"part": "Cl", "count": 4, "distances_Å": {"V–Cl": 2.118}, "Hirshfeld_charge_e": -0.09, "Hirshfeld_spin": 0.02}], "angles_degrees": {"Cl–V–Cl": [107, 111]}, "zero_point_energy_eV": 0.158, "harmonic_wavenumbers_cm⁻¹": "74 124 125 127 150 411 501 502 537", "atoms_Å": "V 0.000 0.000 0.000; Cl -0.163 1.698 -1.255; Cl -1.077 0.292 1.800; Cl 2.017 -0.346 0.545; Cl -0.776 -1.645 -1.086"}}, {"species": "VCl4⁺", "spin": "singlet", "spins_relaxed": ["singlet", "triplet"], "starts_relaxed": {"by the learned potential": 24, "by DFT": 9}, "in_ωB97X-D3(BJ)": {"parts": [{"part": "V", "count": 1, "Hirshfeld_charge_e": 0.45}, {"part": "Cl", "count": 4, "distances_Å": {"V–Cl": 2.043}, "Hirshfeld_charge_e": 0.14}], "angles_degrees": {"Cl–V–Cl": [109, 110]}, "zero_point_energy_eV": 0.189, "harmonic_wavenumbers_cm⁻¹": "148 148 168 168 168 465 592 593 593", "atoms_Å": "V 0.000 0.000 0.000; Cl -0.470 1.857 -0.711; Cl -0.900 -0.282 1.812; Cl 2.026 -0.152 0.219; Cl -0.650 -1.421 -1.316"}}, {"species": "VCl4⁻", "spin": "triplet", "⟨S²⟩_in_ωB97M-V": 2.01, "spins_relaxed": ["singlet", "triplet"], "starts_relaxed": {"by the learned potential": 24, "by DFT": 15}, "in_ωB97X-D3(BJ)": {"parts": [{"part": "V", "count": 1, "Hirshfeld_charge_e": 0.22, "Hirshfeld_spin": 1.82}, {"part": "Cl", "count": 4, "distances_Å": {"V–Cl": 2.235}, "Hirshfeld_charge_e": -0.3, "Hirshfeld_spin": 0.05}], "angles_degrees": {"Cl–V–Cl": [109, 110]}, "zero_point_energy_eV": 0.132, "harmonic_wavenumbers_cm⁻¹": "89 91 121 121 122 337 418 418 419", "atoms_Å": "V 0.000 0.000 0.000; Cl -0.132 1.820 -1.290; Cl -1.183 0.326 1.868; Cl 2.137 -0.388 0.528; Cl -0.823 -1.758 -1.107"}}], "notes_on_the_results": {"doubts": ["ωB97M-V is 0.75 eV from CCSD(T) for the vertical ionisation energy (and over 0.35 eV for the adiabatic electron affinity, the anion's vertical detachment energy, the adiabatic ionisation energy and 2 thresholds), so the main value is unsure.", "CCSD(T) is unsure, since its triples move it by 1.27 eV for the vertical ionisation energy (and over 0.6 eV for the vertical electron affinity, the adiabatic electron affinity, the adiabatic ionisation energy, the anion's vertical detachment energy and 3 thresholds)."]}, "run_times": ["ωB97X-D3(BJ) relaxations of a neutral species, with its vibrations, and its single points in four functionals and with spin–orbit coupling, and its ions at that structure, its Hartree–Fock orbitals and its dipole in small fields, in PySCF, 2 runs (1 to 5 atoms): 20 to 1,239 s each on 4 vCPUs (AMD EPYC).", "CCSD(T) in a quadruple-zeta basis, in PySCF, 7 runs (4 to 5 atoms): 413 to 2,833 s each on 16 vCPUs (AMD EPYC).", "search over the ions' shapes, conformers and spins, with the learned potential OrbMol-v2 (5 atoms): 25 s on 4 vCPUs (Intel Xeon).", "ωB97X-D3(BJ) relaxations of a cation, with its vibrations, and its single points in four functionals and with spin–orbit coupling, in PySCF, 2 runs (1 to 5 atoms): 14 to 705 s each on 4 vCPUs (AMD EPYC).", "ωB97X-D3(BJ) relaxations of an anion, with its vibrations, and its single points in four functionals and with spin–orbit coupling, in PySCF, 2 runs (1 to 5 atoms): 13 to 1,112 s each on 4 vCPUs (AMD EPYC).", "ωB97X-D3(BJ) relaxations of a neutral species, with its vibrations, and its single points in four functionals and with spin–orbit coupling, in PySCF (4 atoms): 409 s on 4 vCPUs (Intel Xeon).", "CCSD(T) in a quadruple-zeta basis, in PySCF, 3 runs (1 atoms): 6 to 10 s each on 4 vCPUs (AMD EPYC)."]}